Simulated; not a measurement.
{"formula": "Ba4ZrO6", "space_group": "R-3c", "property": "surface energy and band edges", "of": {"face": "(1 0 -1 1)", "termination": "half a plane of Ba, with O at 0.17 Å beneath it as cut"}, "method": {"name": "r²SCAN on a slab", "program": "dft"}, "notes": ["The cut leaves half of one plane on each side, and a face that ends in a whole plane can have very different values.", "The cut breaks 23.8 Ba–O (2.64 to 2.97 Å) and 3.7 Zr–O (2.14 Å) bonds per nm², for the two new faces together.", "The slab is bare and stoichiometric. A learned potential (PET-OMat) chose its cut and starting positions, from which r²SCAN relaxed it, with its middle held.", "The remaining notes are on the crystal's structure and ground state.", "The gap in r²SCAN is typically 20 to 30% too narrow, by our tests."], "caution": "Some of these results are doubtful; see the notes after them.", "values": {"surface_energy_J_per_m2": null, "ionisation_energy_eV": null, "electron_affinity_eV": null}, "structure": {"cell": {"a": 10.412, "c": 12.926}, "sites": [["Ba", "6a", 0, 0, 0.25], ["Ba", "18e", 0.3611, 0, 0.25], ["Zr", "6b", 0, 0, 0], ["O", "36f", 0.0234, 0.1772, 0.4036]], "relaxed_in": "r²SCAN", "starting_structure": "a calculated one from the Materials Project", "slab": {"atoms": 88, "thickness_A": 14.8, "surface_cell": {"a": 10.41, "b": 10.51, "gamma": 90.0}}}, "ground_state": {"method": "r²SCAN", "program": "dft", "energy_above_hull_meV_per_atom": 53, "magnetic_order": "none"}, "notes_on_the_results": {"notes": ["More than 3.5 Å below the face, neighbouring atoms move 0.5 Å against each other as the slab relaxes, so it may no longer be a piece of this crystal. So its figures are unreliable, and none is given as a value."], "on_the_method": {"known_error": "None applies, since it gives no value."}}, "run_times": {"this_property": ["The learned potential PET-OMat, first guess at the structure, which DFT may not use (22 atoms): 9 s on 4 vCPUs (AMD EPYC).", "The learned potential PET-OMat, screening and relaxations of candidate slabs, 3 runs (at most 128 atoms): from 2.0 min (1 face) to 4.8 min (12 faces) on 16 vCPUs, summing to 8.8 min.", "r²SCAN relaxation in a fixed cell (44 atoms, 6 k-points, cell with vacuum, 5 steps): 17 s on 16 vCPUs (AMD EPYC).", "r²SCAN single point, 3 runs: from 15 s (22 atoms, 36 k-points) to 74 s (44 atoms, 6 k-points, cell with vacuum) on 4 vCPUs, summing to 1.8 min.", "r²SCAN relaxation in a fixed cell, 12 runs (cell with vacuum): from 26 s (66 atoms, 6 k-points, 6 steps) to 86 s (66 atoms, 9 k-points, 8 steps) on 16 vCPUs (AMD EPYC), summing to 9.2 min.", "r²SCAN single point, 20 runs: from 10 s (44 atoms, 16 k-points) to 43 s (66 atoms, 9 k-points, cell with vacuum) on 16 vCPUs (AMD EPYC), summing to 7.9 min.", "r²SCAN single point, 4 runs: from 19 s (22 atoms, 30 k-points) to 40 s (44 atoms, 4 k-points, cell with vacuum) on 4 vCPUs (AMD EPYC), summing to 2.1 min.", "r²SCAN single point with band energies, 6 runs (66 atoms, cell with vacuum): from 43 s (6 k-points, bands at 17 k-points) to 98 s (9 k-points, bands at 20 k-points) on 16 vCPUs, summing to 7.1 min.", "r²SCAN single point with band energies (22 atoms, 3×3×3 k-mesh, bands at 1 k-point): 12 s on 4 vCPUs (AMD EPYC).", "HSE06 single point with band energies (22 atoms, 3×3×3 k-mesh, bands at 2 k-points): 25 s on 16 vCPUs (AMD EPYC).", "HSE06 single point, 6 runs (44 atoms, 4 k-points, cell with vacuum): 52 to 91 s each on 16 vCPUs (AMD EPYC), summing to 6.4 min.", "Together these used 11 vCPU-hours.", "These runs were for 7 cuts of its faces together."]}}